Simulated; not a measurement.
{"formula": "Mo6RuGa", "space_group": "Pm-3", "property": "Mössbauer parameters", "of": {"nucleus": "99Ru"}, "method": {"name": "r²SCAN", "program": "dft", "known_error": "In our tests its isomer shifts missed 11 measured ones by 0.06 mm/s on average, of a range of 1.9."}, "notes": ["The parameters are for atoms at rest. Velocities are for the γ ray of 89.4 keV.", "The hyperfine field rests on the calculated magnetic order, leaves out its orbital and dipolar parts, which can be as large, and isn't given as a value. In our tests on two oxides, with parallel spins, it was 0.9 and 2.9 times the measured one.", "The isomer shift is against Ru metal, from the density at the nucleus by a straight line that is fitted to the measured shifts of 11 sites. Four of those are complex ions, which we calculated in salts of our own choice.", "The remaining notes are on the crystal's structure and ground state.", "r²SCAN can give a metal moments that are too large, or that the real one lacks, and can choose the wrong order."], "caution": "The crystal's structure or ground state is in some doubt; see the notes after the results.", "values": {"sites": {"Ru": {"isomer_shift_mm_per_s": 0.15, "quadrupole_coupling_mm_per_s": 0, "contact_hyperfine_field_T": null}}}, "structure": {"cell": {"a": 4.954}, "sites": [["Mo", "6f", 0.2514, 0, 0.5], ["Ru", "1a", 0, 0, 0], ["Ga", "1b", 0.5, 0.5, 0.5]], "relaxed_in": "r²SCAN", "starting_structure": "a calculated one, made by putting other elements into a structure from the Materials Project or the Crystallography Open Database and relaxing it with the learned potential PET-OMat"}, "ground_state": {"method": "r²SCAN", "program": "dft", "energy_above_hull_meV_per_atom": 80, "magnetic_order": "ferromagnetic"}, "notes_on_the_results": {"notes": ["At Ru the calculation gives a contact hyperfine field of −9.6 T, counted as positive along the crystal's net spin moment.", "By Löwdin's projections, Ru's d orbitals hold 7.15 electrons. These counts move charge from anions to cations, so they compare only between sites with like neighbours, and to about 0.03 electron.", "The remaining notes are on the crystal's structure and ground state.", "The ground state leaves out spin–orbit coupling, which is strong on Ru, and can change or remove the moments, and with them the order and any gap."]}, "run_times": {"this_property": ["r²SCAN single point with electric field gradients, 2 runs (8 atoms, spin-polarised): 17 s (1,458 k-points) and 33 s (3,456 k-points) on 16 vCPUs (AMD EPYC).", "r²SCAN single point (8 atoms, 686 k-points, spin-polarised): 36 s on 4 vCPUs (AMD EPYC).", "Together these used 16 vCPU-minutes."]}}